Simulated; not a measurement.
{"formula": "Sc4ZnAl3", "space_group": "R-3m", "property": "Bader charges", "method": {"name": "r²SCAN, with Bader's analysis of the density", "program": "our DFT code", "known_error": "In our tests on over 100 crystals, our DFT code's and VASP's mean charges of an element differed by 0.01 e in the median, and by about 0.3 e at most, in perchlorates, where our DFT code's match a calculation with all the electrons."}, "notes": ["Sites are numbered by element in the order of the structure's list, and are given only where an element's atoms differ by 0.05 e or more.", "A Bader charge is not an oxidation state: in a salt it's usually smaller, and in an alloy it also counts how the atoms share the space.", "Our own script averages the atoms' charges, and gives any maximum of the density on a bond between two like atoms of a non-metal or metalloid to those atoms.", "Electrons between the atoms, as in an electride, count as an atom's unless the density has a maximum there."], "values": {"mean_charges_e": {"Sc": 1.32, "Zn": -1.22, "Al": -1.36}, "charges_of_unlike_sites_e": {"Al1": -1.26, "Al2": -1.4}, "mean_basin_volumes_Å3": {"Sc": 12.6, "Zn": 23.1, "Al": 26.3}}, "structure": {"cell": {"a": 4.757, "c": 23.313}, "sites": [["Sc", "6c", 0, 0, 0.1232], ["Sc", "6c", 0, 0, 0.3732], ["Zn", "3a", 0, 0, 0], ["Al", "3b", 0, 0, 0.5], ["Al", "6c", 0, 0, 0.2494]], "relaxed_in": "r²SCAN", "starting_structure": "a calculated one from the Alexandria database"}, "ground_state": {"method": "r²SCAN", "program": "our DFT code", "energy_above_hull_meV_per_atom": 1, "magnetic_order": "none"}, "run_times": {"this_property": ["Our DFT code, r²SCAN single point with Bader charges (8 atoms, 784 k-points): 18 s on 4 vCPUs (AMD EPYC)."]}}